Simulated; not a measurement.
{"formula": "Rb4HCl3", "space_group": "Cmmm", "property": "effective masses", "method": {"name": "r²SCAN+rVV10 without spin–orbit coupling or phonons, as the bare bands' conductivity masses, averaged over each edge's carriers at 300 K", "program": "The DFT code and BoltzTraP2 26.3.1", "known_error": "We have no test on bands as narrow as its holes', whose masses depend strongly on the functional, and whose real carriers often hop as small polarons, while in our tests the electrons' masses of 12 semiconductors were 8% off HSE06's."}, "notes": ["A carrier's mass is the harmonic mean over directions.", "The distance to the next band is the least at one k-point, among the states within 0.1 eV of the edge.", "Values are capped at 50 mₑ. A heavier mass is only rough, and the interpolation's noise can make it far too light.", "Coordinates of k are in the reciprocal axes of the conventional cell.", "The remaining notes are on the crystal's structure and ground state.", "The gap in r²SCAN+rVV10 is typically 20 to 30% too narrow, by our tests."], "values": {"electron_mass_mₑ": 1.2, "electron_masses_by_direction_mₑ": {"along c": 0.65, "along a": 1.4, "along b": 3.2}, "electron_density_of_states_mass_mₑ": 2.3, "effective_density_of_conduction_states_at_300_K_per_cm3": 8.5e+19, "conduction_bottom_at": "zone-boundary point k = (0.5, 0.5, 0)", "distance_to_the_next_conduction_band_eV": 0.37, "hole_mass_mₑ": 9.0, "hole_masses_by_direction_mₑ": {"along c": 3.2, "along b": "over 50", "along a": "over 50"}, "hole_density_of_states_mass_mₑ": 12, "effective_density_of_valence_states_at_300_K_per_cm3": 1e+21, "valence_top_at": "zone-boundary point k = (0.5, 0.5, 0.5)", "distance_to_the_next_valence_band_eV": 2.11}, "structure": {"cell": {"a": 9.123, "b": 12.885, "c": 4.554}, "sites": [["Rb", "4g", 0.2622, 0, 0], ["Rb", "4j", 0, 0.257, 0.5], ["H", "2c", 0.5, 0, 0.5], ["Cl", "2d", 0, 0, 0.5], ["Cl", "4e", 0.25, 0.25, 0]], "relaxed_in": "r²SCAN+rVV10", "starting_structure": "a calculated one from the Alexandria database"}, "ground_state": {"method": "r²SCAN+rVV10", "program": "dft", "energy_above_hull_meV_per_atom": 15, "magnetic_order": "none"}, "notes_on_the_results": {"notes": ["Holes, whose edge lies at the zone-boundary point k = (0.5, 0.5, 0.5): 3.18 mₑ along c, 61 along b and 360 along a, with a harmonic mean of 8.98. Their density-of-states mass, with all bands and valleys, is 11.9 mₑ. At the edge's own wavevector, the next band lies 2.23 eV lower. Among the states within 0.1 eV of the edge, that vertical distance falls to about 2.11 eV."]}, "run_times": {"this_property": ["r²SCAN+rVV10 single point with band energies (8 atoms, 32 k-points, bands at 48 k-points): 19 s on 4 vCPUs (Intel Xeon).", "r²SCAN+rVV10 single point with band energies, 4 runs (8 atoms, 32 k-points): from 6 s to 10 s (both of those: bands at 320 k-points) on 16 vCPUs (Intel Xeon), summing to 36 s.", "BoltzTraP2, band interpolation and Boltzmann transport (8 atoms, 3 bands, 486 irreducible k-points): 3 s on 4 vCPUs (AMD EPYC).", "Together these used 11 vCPU-minutes."]}}